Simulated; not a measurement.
{"layers_of": "Me-amd", "formula": "C4H9N2", "series": "Only the coverage changes.", "abbreviations": {"Me-amd": "N,N'-dimethylacetamidinate, C4H9N2"}, "face": "CoSi₂(111)", "about": "Part of a network of reactions for the thermal atomic layer deposition of CoSi2 on itself. The slab was cut from the crystal at rev-vdW-DF2's lattice (a = 5.349 Å), and is 10.7 Å thick, with its lowest 50% of atoms held and Si outermost. In rev-vdW-DF2 it had the lowest surface energy of 18 endings of 9 low-index faces that aren't polar, each in its smallest cell, at chemical potentials midway between those of the film's equilibria with its two neighbouring solids. In rev-vdW-DF2's tests of this slab with Cl, CO and an adatom, a finer k-mesh than the energies' moved an energy of adsorption by up to 0.02 eV (1.6%), a wider cell (where the site was the same) by 0.01 eV (1.2%), and more held layers by 0.09 eV (7.5%), where the percentages are of those energies' mean size.", "method": "Plane-wave PAW DFT in our DFT code. rev-vdW-DF2 made the structures and vibrations, from starts that learned potentials proposed, and r²SCAN+rVV10, optB88-vdW and RPBE are single points on those structures. optB88-vdW is close kin to rev-vdW-DF2, so their agreement shows little. RPBE has no dispersion, so it binds large fragments too weakly, to the slab and to each other. A star marks what is adsorbed. Energies are electronic, with no zero-point energy unless they say so. PET-MAD ran with D3 dispersion. The slab is Co48Si96, with its lowest 72 atoms held, in a cell of 1.49 nm² by 30 Å, with a dipole correction. Its k-mesh is 2×2 shifted for structures and 3×3 shifted for energies, which are extrapolated from a Gaussian smearing of 0.2 eV. Each energy had a search for lower electronic states. rev-vdW-DF2's also tested for a magnet, and the other methods have spin only where it found one. Each layer is the lowest that was found with every copy whole and touching the slab, and with no atom of the slab over about 1.8 Å from its site. It has to repeat with the cell, so an order that doesn't fit is missed. Copies may not come within bonding distance, of about 1.25 single bonds, except by metal, Si or B atoms, or as bare P. Nothing here tests a layer against breaking up, or against a compound of the film. The cell holds only a few copies, and some counts can't pack evenly in it. So where the binding jumps, and by how much, depends on the cell as well as on the ligand. ", "known_errors": ["Against 9 binding energies of H, O and small molecules on Ru, Rh and Ir, derived from measurements, the mean absolute error was 0.33 eV (29% of the mean size) in rev-vdW-DF2, 0.49 (43%) in r²SCAN+rVV10, 0.33 (29%) in optB88-vdW and 0.29 (25%) in RPBE. In rev-vdW-DF2, all of them were too strong. RPBE's error is mostly that of NH₃ and two alkanes, which it binds too weakly or not at all. In rev-vdW-DF2, 7 differences between them of over 0.2 eV (0.61 on average) were 25% off, and 100% had the right sign. So rev-vdW-DF2 missed our pass mark (0.2 eV and 25%, with differences under 50% off and 85% right in sign). Trends between faces are barely tested. No measured case had a halogen, a precursor or a large ligand, or was on Mo or a compound.", "Against the 7 densest layers seen in vacuum on Ru and Rh, the mean absolute error was 0.10 of a layer (17% of the mean size) in rev-vdW-DF2, 0.14 (23%) in r²SCAN+rVV10, 0.10 (17%) in optB88-vdW and 0.08 (14%) in RPBE. Ours end where one more molecule binds by under 30 kT, partly at assumed temperatures, and Cl's and Br's were 56% and 31% too dense in rev-vdW-DF2, though slow sticking may limit the measured ones. Against 2 measured falls of binding with coverage on Ru, the mean absolute error was 0.18 eV (41% of the mean size) in rev-vdW-DF2, 0.15 (34%) in r²SCAN+rVV10, 0.18 (40%) in optB88-vdW and 0.07 (16%) in RPBE. So rev-vdW-DF2 met our pass mark (20% in the layers, and 0.2 eV and 50% in the falls). No measured case was of a large ligand, or on Mo or a compound.", "For 42 random fragments and faces, a search twice as long from another seed differed by 0.010 eV a copy on average over 216 counts (4% of their mean change with coverage), and 0.24 at worst, where no atom of the slab had moved by over 0.8 Å. Where one had, it was 0.037 eV a copy on average over 69 counts (11% of their mean change with coverage), and 0.23 at worst.", "In 54 random cases with no spin in the narrower cells, VASP's r²SCAN+rVV10 gave the changes in a copy's mean energy with coverage within 0.011 eV of this program's on average (2.4% of their mean size), and 0.05 eV at worst."], "search": "At each count the learned potential PET-MAD began 80 to 96 relaxations, of ordered and random arrangements and of changes to the lowest. Another learned potential also ranked the lowest, with short anneals. DFT relaxed up to 5 of each count, and a lower one may exist.", "reaction": "4 CH4(g) + 2 NH3(g) → Me-amd* + 6.5 H2(g)", "how_to_read": "A further copy's energy is the mean for those added since the row before. Structures have z from the clean slab's highest atom, and leave out H. Distances between copies leave out H.", "clean_face_in_rev-vdW-DF2": {"sides_Å": [[13.1, 0.0], [-6.55, 11.35]], "repeats_of_its_smallest_cell": 12, "work_function_eV": 5.15, "highest_atoms_Å": "Si -2.18 7.56 -1.45; Si 4.37 0.00 -1.45; Si 1.09 1.89 -1.45; Si 1.09 5.67 -1.45; Si 1.09 9.46 -1.45; Si 4.37 3.78 -1.45; Si 4.37 7.56 -1.45; Si 10.92 0.00 -1.45; Si 7.64 1.89 -1.45; Si 7.64 5.67 -1.45; Si -5.46 9.46 -1.45; Si -2.18 3.78 -1.45; Co -1.09 5.67 -0.69; Co -1.09 9.45 -0.69; Co 2.18 0.00 -0.69; Co 2.18 3.78 -0.69; Co 2.18 7.56 -0.69; Co 5.46 1.89 -0.69; Co 5.46 5.67 -0.69; Co 5.46 9.45 -0.69; Co 8.73 0.00 -0.69; Co 8.73 3.78 -0.69; Co -4.37 7.56 -0.69; Co -1.09 1.89 -0.69; Si -3.28 5.67 0.00; Si -3.28 9.45 0.00; Si 0.00 0.00 0.00; Si 0.00 3.78 0.00; Si 0.00 7.56 0.00; Si 3.27 1.89 0.00; Si 3.27 5.67 0.00; Si 3.27 9.45 0.00; Si 6.55 0.00 0.00; Si 6.55 3.78 0.00; Si 6.55 7.56 0.00; Si 9.82 1.89 0.00"}, "layers": [{"copies": 1, "per_nm²": 0.7, "each_further_copy_eV": {"rev-vdW-DF2": 2.96, "r²SCAN+rVV10": 3.26, "optB88-vdW": 2.88, "RPBE": 4.96, "range": "2.08 eV, 59% of their mean size (0.38 eV without RPBE)", "signs": "agree"}, "in_rev-vdW-DF2": {"copies_by_their_bonds": {"N to 1 Co; N to 1 Si": 1}, "bonds_to_the_slab_Å": {"N–Co": "2.01", "N–Si": "1.80"}, "mean_bader_charge_e": -0.64, "work_function_eV": 4.08, "largest_move_of_a_slab_atom_Å": 0.35, "structure_Å": "C 0.62 12.48 2.57; N 0.00 11.40 1.82; C -0.62 10.36 2.42; C -0.70 10.31 3.92; N -1.15 9.40 1.68; C -1.79 8.30 2.41"}}, {"copies": 2, "per_nm²": 1.3, "each_further_copy_eV": {"rev-vdW-DF2": 3.21, "r²SCAN+rVV10": 3.53, "optB88-vdW": 3.13, "RPBE": 5.52, "range": "2.39 eV, 62% of their mean size (0.40 eV without RPBE)", "signs": "agree"}, "mean_of_all_copies_eV": {"rev-vdW-DF2": 3.09, "r²SCAN+rVV10": 3.39, "optB88-vdW": 3.01, "RPBE": 5.24}, "in_rev-vdW-DF2": {"copies_by_their_bonds": {"N to 1 Co; N to 1 Si": 1, "N to 1 Co and 1 Si; N to 1 Si": 1}, "bonds_to_the_slab_Å": {"N–Co": "2.02 to 2.08", "N–Si": "1.81 to 1.93"}, "to_the_nearest_other_copy_Å": "3.49", "mean_bader_charge_e": -0.75, "work_function_eV": 3.23, "largest_move_of_a_slab_atom_Å": 0.36, "structure_Å": "C 7.27 4.85 2.57; N 6.61 3.79 1.82; C 6.01 2.76 2.43; C 5.99 2.67 3.93; N 5.43 1.82 1.69; C 4.77 0.74 2.42; C 10.17 7.78 2.23; N 9.12 8.33 1.33; C 7.98 8.68 2.09; C 8.12 9.59 3.27; N 6.81 8.21 1.73; C 5.64 8.42 2.59"}}, {"copies": 3, "per_nm²": 2.0, "each_further_copy_eV": {"rev-vdW-DF2": 3.35, "r²SCAN+rVV10": 3.74, "optB88-vdW": 3.21, "RPBE": 5.68, "range": "2.47 eV, 62% of their mean size (0.53 eV without RPBE)", "signs": "agree"}, "mean_of_all_copies_eV": {"rev-vdW-DF2": 3.17, "r²SCAN+rVV10": 3.51, "optB88-vdW": 3.07, "RPBE": 5.38}, "in_rev-vdW-DF2": {"copies_by_their_bonds": {"N to 1 Co; N to 1 Si": 2, "N to 1 Co and 1 Si; N to 1 Si": 1}, "bonds_to_the_slab_Å": {"N–Co": "2.03 to 2.08", "N–Si": "1.82 to 1.93"}, "to_the_nearest_other_copy_Å": "3.26 to 3.61", "mean_bader_charge_e": -0.77, "work_function_eV": 2.73, "largest_move_of_a_slab_atom_Å": 0.34, "structure_Å": "C 4.91 6.90 2.40; N 5.57 5.82 1.67; C 6.26 4.95 2.40; C 6.46 5.17 3.88; N 6.76 3.86 1.81; C 7.46 2.82 2.55; C 3.61 11.13 2.23; N 2.57 10.58 1.33; C 1.44 10.22 2.07; C 1.57 9.30 3.25; N 0.27 10.70 1.72; C -0.90 10.49 2.58; C 1.45 -1.22 2.38; N 2.05 -0.09 1.66; C 2.51 0.90 2.42; C 2.34 0.87 3.92; N 3.13 1.94 1.83; C 3.59 3.09 2.60"}}, {"copies": 4, "per_nm²": 2.7, "each_further_copy_eV": {"rev-vdW-DF2": 3.62, "r²SCAN+rVV10": 4.03, "optB88-vdW": 3.47, "RPBE": 6.05, "range": "2.58 eV, 60% of their mean size (0.56 eV without RPBE)", "signs": "agree"}, "mean_of_all_copies_eV": {"rev-vdW-DF2": 3.29, "r²SCAN+rVV10": 3.64, "optB88-vdW": 3.17, "RPBE": 5.55}, "in_rev-vdW-DF2": {"copies_by_their_bonds": {"N to 1 Co; N to 1 Si": 3, "N to 1 Co and 1 Si; N to 1 Si": 1}, "bonds_to_the_slab_Å": {"N–Co": "2.02 to 2.08", "N–Si": "1.83 to 1.93"}, "to_the_nearest_other_copy_Å": "3.16 to 3.37", "mean_bader_charge_e": -0.78, "work_function_eV": 2.35, "largest_move_of_a_slab_atom_Å": 0.33, "structure_Å": "C 10.85 1.00 2.53; N 10.10 2.01 1.80; C 9.60 3.10 2.39; C 9.84 3.36 3.85; N 8.86 3.94 1.66; C 8.18 5.01 2.40; C 1.35 4.96 2.34; N 1.97 3.84 1.63; C 2.37 2.83 2.38; C 2.10 2.82 3.87; N 3.02 1.80 1.81; C 3.38 0.62 2.57; C 0.52 12.42 2.64; N 0.00 11.31 1.86; C -0.54 10.23 2.44; C -0.51 10.08 3.94; N -1.10 9.30 1.68; C -1.72 8.17 2.37; C 6.94 9.26 2.20; N 5.90 8.70 1.31; C 4.76 8.36 2.07; C 4.91 7.46 3.27; N 3.59 8.83 1.72; C 2.44 8.66 2.60"}}, {"copies": 5, "per_nm²": 3.4, "each_further_copy_eV": {"rev-vdW-DF2": 4.11, "r²SCAN+rVV10": 4.54, "optB88-vdW": 3.85, "RPBE": 6.96, "range": "3.11 eV, 64% of their mean size (0.69 eV without RPBE)", "signs": "agree"}, "mean_of_all_copies_eV": {"rev-vdW-DF2": 3.45, "r²SCAN+rVV10": 3.82, "optB88-vdW": 3.31, "RPBE": 5.83}, "in_rev-vdW-DF2": {"copies_by_their_bonds": {"N to 1 Co; N to 1 Si": 3, "N to 1 Si (×2)": 2}, "bonds_to_the_slab_Å": {"N–Co": "2.00 to 2.02", "N–Si": "1.83 to 1.95"}, "to_the_nearest_other_copy_Å": "2.96 to 3.04", "mean_bader_charge_e": -0.83, "work_function_eV": 2.04, "largest_move_of_a_slab_atom_Å": 0.59, "structure_Å": "C 6.86 4.85 2.46; N 6.41 3.69 1.71; C 5.87 2.65 2.39; C 5.92 2.69 3.90; N 5.36 1.65 1.71; C 4.82 0.54 2.47; C 0.19 6.51 2.44; N -0.66 7.45 1.71; C -1.55 8.20 2.40; C -1.38 8.28 3.91; N -2.59 8.87 1.87; C -3.53 9.47 2.82; C 1.74 9.56 2.63; N 2.96 9.34 1.89; C 4.17 9.39 2.48; C 4.28 9.57 3.97; N 5.25 9.24 1.73; C 6.52 9.20 2.42; C 3.77 6.38 2.57; N 3.19 5.29 1.81; C 2.54 4.29 2.44; C 2.42 4.27 3.94; N 1.96 3.35 1.72; C 1.22 2.31 2.44; C 10.49 1.10 2.41; N 10.01 2.27 1.66; C 9.91 3.42 2.34; C 10.09 3.36 3.85; N 9.74 4.63 1.79; C 9.81 5.80 2.66"}}, {"copies": 6, "per_nm²": 4.0, "mean_of_all_copies_eV": {"rev-vdW-DF2": 3.68, "r²SCAN+rVV10": 4.04, "optB88-vdW": 3.54, "RPBE": 6.27}, "in_rev-vdW-DF2": {"copies_by_their_bonds": {"N to 1 Si (×2)": 6}, "bonds_to_the_slab_Å": {"N–Si": "1.88 to 1.94"}, "to_the_nearest_other_copy_Å": "2.94 to 3.13", "mean_bader_charge_e": -0.96, "work_function_eV": 1.71, "largest_move_of_a_slab_atom_Å": 0.88, "structure_Å": "C 4.40 1.39 2.43; N 3.36 2.10 1.70; C 2.38 2.66 2.43; C 2.52 2.56 3.95; N 1.32 3.30 1.92; C 0.43 3.98 2.86; C 3.37 5.51 2.40; N 4.45 6.08 1.61; C 5.50 6.61 2.26; C 5.50 6.58 3.78; N 6.56 7.18 1.67; C 7.54 7.80 2.55; C 4.55 9.85 2.30; N 3.45 9.19 1.61; C 2.51 8.61 2.37; C 2.66 8.70 3.89; N 1.45 7.95 1.89; C 0.55 7.34 2.86; C 6.98 -0.36 2.71; N 7.87 0.35 1.81; C 8.87 1.05 2.38; C 8.88 1.13 3.89; N 9.85 1.67 1.69; C 10.87 2.38 2.46; C 10.54 5.93 2.81; N 9.61 5.33 1.86; C 8.57 4.67 2.40; C 8.54 4.52 3.91; N 7.56 4.15 1.69; C 6.44 3.57 2.42; C -6.30 11.70 2.66; N -5.31 11.05 1.82; C -4.28 10.45 2.43; C -4.25 10.39 3.95; N -3.27 9.82 1.79; C -2.29 9.15 2.65"}}, {"copies": 7, "per_nm²": 4.7, "mean_of_all_copies_eV": {"rev-vdW-DF2": 4.44, "r²SCAN+rVV10": 4.9, "optB88-vdW": 4.26, "RPBE": 7.02}, "in_rev-vdW-DF2": {"copies_by_their_bonds": {"N to 1 Si": 3, "N to 1 Co; N to 1 Si": 3, "N to 1 Si (×2)": 1}, "bonds_to_the_slab_Å": {"N–Co": "2.04 to 2.07", "N–Si": "1.80 to 1.90"}, "to_the_nearest_other_copy_Å": "2.71 to 2.82", "mean_bader_charge_e": -0.78, "work_function_eV": 2.9, "largest_move_of_a_slab_atom_Å": 0.66, "structure_Å": "C 5.92 1.37 4.47; N 5.30 1.65 3.19; C 4.05 1.96 3.17; C 3.27 2.08 4.49; N 3.32 2.12 2.01; C 1.90 2.04 2.25; C 3.53 10.16 5.60; N 3.80 9.43 4.37; C 3.60 10.04 3.23; C 3.15 11.45 3.16; N 3.77 9.35 2.06; C 4.14 7.99 2.33; C -0.50 6.02 5.35; N -0.33 6.49 3.99; C -0.17 7.75 3.75; C -0.09 8.74 4.91; N 0.01 8.24 2.46; C 0.70 9.53 2.46; C 7.88 1.99 2.00; N 9.04 2.77 1.57; C 9.31 3.87 2.29; C 9.11 3.81 3.80; N 9.79 5.00 1.76; C 10.47 5.93 2.65; C 0.18 -1.22 2.52; N -0.30 -0.08 1.78; C -0.65 1.03 2.43; C -0.55 1.06 3.94; N -1.00 2.09 1.72; C -1.03 3.32 2.49; C -5.55 7.06 2.56; N -4.59 7.79 1.77; C -3.83 8.62 2.46; C -3.75 8.64 3.97; N -3.05 9.47 1.80; C -2.43 10.54 2.53; C 6.32 4.51 2.33; N 5.21 5.13 1.62; C 4.12 5.17 2.36; C 4.20 5.11 3.87; N 2.95 5.37 1.75; C 1.75 5.57 2.51"}}], "denser_layers": "The search stopped once further copies bound over 3.5 eV more weakly than a lone one on PET-MAD. Beyond 6 in the cell further copies bind over 3.5 eV more weakly than a lone one in rev-vdW-DF2, so those rows are forced packings. A real layer may saturate well before that, or take up more by rebuilding the face further.", "lower_structures": ["In rev-vdW-DF2, with 7 in the cell, a start in which a copy rose out of contact with the slab ended 2.13 eV a cell lower, so that layer is at best metastable."], "whether_the_methods_agree_on_further_copies": {"margin_eV": 0.05, "on_each_member's_sign": {"agree": 5, "disagree": 0}, "on_each_pair's_order": {"agree": 10, "disagree": 0}}, "doubts": ["Some of these results are doubtful; see the notes after them."], "notes_on_the_results": {"doubts": ["With 6 in the cell, atoms of the slab move by up to 0.9 Å, which the listed structures don't show. So those energies include a lifting of atoms or a rebuilding of the face, which wasn't searched for itself. They can lie several eV a cell above the lowest, so no further copy's energy is listed between such a row and the next.", "With 6 in the cell, the slab's top atoms have slid sideways together, by up to 0.6 Å. Whether a thicker slab would do so wasn't tested."]}, "run_times": ["a search for a fragment's layers with the learned potential PET-MAD (249 atoms): 7,604 s on 16 vCPUs (AMD EPYC).", "anneals by molecular dynamics, and relaxations with a learned potential, and not DFT, 7 runs (159 to 249 atoms): 111 to 141 s each on one shared H100.", "relaxations with a learned potential, and not DFT, 7 runs (159 to 249 atoms): 2 to 5 s each on one shared H100.", "rev-vdW-DF2 relaxation of a slab in our DFT code, 27 runs (144 to 249 atoms): 66 to 1,440 s each on 16 vCPUs (AMD EPYC).", "rev-vdW-DF2 single point on a slab in our DFT code, with a search for lower electronic states, 5 runs (144 to 189 atoms): 41 to 1,028 s each on 16 vCPUs (AMD EPYC).", "r²SCAN+rVV10 single point on a slab in our DFT code, with a search for lower electronic states, 4 runs (144 to 189 atoms): 256 to 732 s each on 16 vCPUs (AMD EPYC).", "optB88-vdW single point on a slab in our DFT code, with a search for lower electronic states, 4 runs (144 to 189 atoms): 76 to 171 s each on 16 vCPUs (AMD EPYC).", "RPBE single point on a slab in our DFT code, with a search for lower electronic states, 4 runs (144 to 189 atoms): 65 to 122 s each on 16 vCPUs (AMD EPYC).", "rev-vdW-DF2 single point on a slab in our DFT code, with a search for lower electronic states, 4 runs (204 to 249 atoms): 374 to 549 s each on 32 vCPUs (AMD EPYC, Intel Xeon).", "r²SCAN+rVV10 single point on a slab in our DFT code, with a search for lower electronic states, 4 runs (204 to 249 atoms): 295 to 687 s each on 32 vCPUs (AMD EPYC, Intel Xeon).", "optB88-vdW single point on a slab in our DFT code, with a search for lower electronic states, 4 runs (204 to 249 atoms): 70 to 241 s each on 32 vCPUs (AMD EPYC, Intel Xeon).", "RPBE single point on a slab in our DFT code, with a search for lower electronic states, 4 runs (204 to 249 atoms): 74 to 181 s each on 32 vCPUs (AMD EPYC, Intel Xeon)."]}